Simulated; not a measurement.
{"formula": "Bi3Te", "space_group": "Pmmn", "property": "relaxed structure and formation energy", "method": {"name": "r²SCAN+rVV10", "program": "dft"}, "notes": ["A learned potential took the relaxation's first steps, and DFT finished it. No distortion of lower symmetry was looked for, except any that an order of spins or orbitals brings, so the crystal may be unstable against one.", "The hull is built from a list of measured and predicted phases of these elements, in the same method. Most of those were relaxed by a learned potential and then loosely by DFT, which in a few left the potential's cell as it was.", "Without spin–orbit coupling, which lowers free atoms of Tl, Pb, Bi and Po, the cohesive energy is too high.", "The states at the Fermi level are averaged over about 0.1 eV.", "A label such as Bi1 counts that element's sites, in the structure's order.", "The formation energy is relative to rhombohedral Bi and trigonal Te.", "Our list of phases has no other structure of this formula, so none was compared."], "caution": "Some of these results are doubtful; see the notes after them.", "values": {"formation_energy_eV_per_atom": -0.014, "energy_above_hull_meV_per_atom": 104, "cohesive_energy_eV_per_atom": 2.55, "band_gap_eV": 0.0, "states_at_fermi_level_per_eV_per_atom": 0.67, "unenhanced_sommerfeld_coefficient_mJ_per_K2_per_mol_of_atoms": 1.59, "density_g_per_cm3": 9.34, "volume_Å3_per_atom": 33.53, "magnetic_order": "none", "formation_energy_with_spin_orbit_eV_per_atom": -0.021, "band_gap_with_spin_orbit_eV": 0.0, "states_at_fermi_level_with_spin_orbit_per_eV_per_atom": 0.48, "dimensions_of_bonding": 3, "is_polar": false, "nearest_neighbours_Å": {"Bi–Bi": 3.21, "Bi–Te": 3.22}, "neighbours": {"Bi1": "4 Bi at 3.22 Å and 2 Te at 3.24 Å", "Bi2": "2 Bi at 3.21 Å and 4 Te (2 at 3.22 and 2 at 3.25 Å) [BiTe₄, with angles of 90 and 179°]", "Bi3": "6 Bi (2 at 3.21 and 4 at 3.22 Å) [octahedron]", "Te": "6 Bi (2 at 3.22, 2 at 3.24 and 2 at 3.25 Å) [TeBi₆ octahedron]"}, "lowest_mixture_of_other_formulas": [{"formula": "Bi4Te3", "space_group": "R-3m", "share_of_atoms": 0.583, "formation_energy_eV_per_atom": -0.202, "structure_is_from": "the Materials Project"}, {"formula": "Bi", "share_of_atoms": 0.417}], "energy_above_that_mixture_meV_per_atom": 104}, "measured": ["Measured on Bi3Te (phase not stated): band gap 0 eV (a metal, no gap)."], "structure": {"origin_choice": 2, "cell": {"a": 4.575, "b": 6.436, "c": 9.111}, "sites": [["Bi", "2a", 0.25, 0.25, 0.124], ["Bi", "2a", 0.25, 0.25, 0.6281], ["Bi", "2b", 0.25, 0.75, 0.125], ["Te", "2b", 0.25, 0.75, 0.6248]], "relaxed_in": "r²SCAN+rVV10", "before_relaxation": {"source": "a calculated one from the Alexandria database", "space_group": "Pmmn", "origin_choice": 2, "cell": {"a": 4.657, "b": 6.543, "c": 9.097}, "sites": [["Bi", "2a", 0.25, 0.25, 0.1269], ["Bi", "2a", 0.25, 0.25, 0.6286], ["Bi", "2b", 0.25, 0.75, 0.1244], ["Te", "2b", 0.25, 0.75, 0.6233]]}}, "notes_on_the_results": {"notes": ["The values with spin–orbit coupling rest on a further run, with no atom moved. All the others leave it out. The coupling's change in the states at the Fermi level is only rough, above all near a band's edge, since its tetrahedra aren't corrected for the bands' curvature.", "Through its 2 Te, Bi1 shares an edge with 1 Bi, and corners with 8 Bi (Bi–Te–Bi 90 to 180°). Through its 4 Te, Bi2 shares edges with 5 Bi, and corners with 10 Bi (Bi–Te–Bi 90 to 180°).", "No lower state came from starting with parallel or opposed spins.", "Spin–orbit coupling's change in the states at the Fermi level is so large that it may come from a sharp peak in the density of states, and is then unreliable.", "Spin–orbit coupling's change in the crystal's energy is from a second pair of runs, with it and without it, on a k-mesh about twice as fine as usual for those. On the usual one, the run without it missed the ground state's energy by 8 meV per atom, and on the finer one by 2. The coupling's change in the formation energy differs by 6 meV per atom between the two meshes, and no finer one was tried. Its other changes are from the first pair."], "on_the_method": {"known_error": "On compounds with a large volume per atom in our tests, it missed measured formation enthalpies by 0.06 eV per atom and volumes by 1.7% on average. Its competing phases and elements may have used any of our builds. Put on one zero, their energies agreed within 0.13 meV per atom in nine of ten, but about one magnetic run in fifty ended in another state."}}, "run_times": {"relaxation_and_ground_state": ["The learned potential PET-MAD, first guess at the structure, which DFT may not use (8 atoms): 13 s on 4 vCPUs (AMD EPYC).", "r²SCAN+rVV10 single point, 9 runs (8 atoms): from 10 s (120 k-points, light settings) to 25 s (120 k-points, spin-polarised, light settings) on 4 vCPUs (AMD EPYC), summing to 2.6 min.", "r²SCAN+rVV10 single point, 2 runs (16 atoms, 60 k-points, spin-polarised, light settings): 11 to 12 s each on 16 vCPUs (AMD EPYC).", "r²SCAN+rVV10 relaxation, 2 runs (8 atoms): 24 s (140 k-points, 8 steps) and 24 s (320 k-points, 9 steps) on 16 vCPUs (AMD EPYC).", "r²SCAN+rVV10 single point with band energies (8 atoms, 180 k-points, bands at 162 k-points): 9 s on 16 vCPUs (AMD EPYC).", "r²SCAN+rVV10 single point with density of states (8 atoms, 108 k-points, 864-point k-mesh for the density of states): 10 s on 16 vCPUs (AMD EPYC).", "r²SCAN+rVV10+SOC single point with density of states (8 atoms, 108 k-points, 864-point k-mesh for the density of states): 31 s on 16 vCPUs (AMD EPYC).", "r²SCAN+rVV10 single point with density of states (8 atoms, 819 k-points): 1.9 min on 4 vCPUs (Intel Xeon).", "r²SCAN+rVV10+SOC single point with density of states (8 atoms, 819 k-points): 5.1 min on 16 vCPUs (Intel Xeon).", "Together these used 2.2 vCPU-hours."]}}